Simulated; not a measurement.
{"title": "the dangling bond of (*Ge)(*GeH)₂Ge• taking Br from HBr, on Ge(110), with one H on each top Ge atom", "sort": "a dangling bond's halogenation", "process": "chemical etching, by neutral molecules or atoms in a vacuum, with no ions, light or solvent", "equation": "(*Ge)(*GeH)₂Ge• + HBr(g) → (*Ge)(*GeH)₂GeBr + H(g)", "notation": "A star marks an atom that is bound to the rest of the solid, a dot a dangling bond, and (g) one molecule or atom in the gas.", "surface": "Ge(110), with one H on each top Ge atom. On the reacting Ge atom, H was taken off, which leaves a dangling bond.", "molecules": ["HBr, hydrogen bromide"], "series": [{"series": "A dangling bond takes a halogen from a molecule (the surface: Ge(110), with one H on each top Ge atom; the site: 1; the atom's end groups: none; the atom's bonds to the solid: 3)", "what_changes": "the etchant", "here": "HBr"}, {"series": "A dangling bond takes a halogen from a molecule (the etchant: HBr; the atom's end groups: none; the atom's bonds to the solid: 3)", "what_changes": "the surface and its site", "here": "Ge(110), with one H on each top Ge atom; site 1; (*Ge)(*GeH)₂Ge"}], "method": {"slab": "The slab was cut from the bulk crystal, with 5 atomic layers and an H-capped back. The lowest layer and its H are held. For this record DFT relaxed all but the 24 held atoms of the slab's 83 (Ge₆₀H₂₃), in a periodic cell of 12.00 by 11.31 Å at 90° (1.36 nm²) that is 27.5 Å high.", "dft": "Plane-wave PAW DFT, with a cutoff of 510 eV (around which the plane waves fade out), a 2×2 mesh of k-points shifted from Γ by 0.5 and 0.5 of a step, Gaussian smearing of 0.01 eV and a dipole correction. Each gas is one molecule in a box, at the same cutoff. Structures were converged on r²SCAN+rVV10's own forces, to 0.03 eV/Å unless a doubt says otherwise, by our optimiser, in which a learned potential only chooses the next point. Each energy is then a single point with a search for lower electronic states, magnetic ones included. The values in HSE06-D3(BJ), rev-vdW-DF2 and RPBE are such single points on r²SCAN+rVV10's structures, and not those methods' own minima or saddles. RPBE has no dispersion term, so can put a state that dispersion binds, as it does a large adsorbed molecule, far too high.", "search": "Paths were searched with the potential PET-MAD (PET-MAD-S 1.6, learned from r²SCAN without spin), with D3(BJ) added. From 1 choice of reacting atoms it relaxed 336 poses with the bonds half made, tried to climb from 48 of them to saddles, and drove the bonds from 30 other starts, and found 15 paths, repeats included. 4 of the lowest paths were then tried in DFT. A path, or another reaction altogether, may exist. Beside those counts, a second search from 40 new starts, with another learned potential, offered DFT one further path. The lowest product was also sought by a second search, from new starts.", "zero_point_terms": "They are harmonic, from the vibrations of 8 atoms at and around the reacting bonds, with all the others held.", "warnings": "The optimiser's points go through the program's interface for dynamics, which can warn of a trajectory's energy whenever the search jumps to an unrelated structure. A real change of electronic state at a given structure shows against its single point, and is then listed as a doubt."}, "known_errors": ["For five abstractions of H from silanes and germane by H or Br atoms in the gas, whose measured activation energies are 0.03 to 0.22 eV, r²SCAN+rVV10 and HSE06-D3(BJ) gave no barrier, and CCSD(T) on r²SCAN+rVV10's paths was 67% too low, so all missed our mark.", "In a random 44 steps with a whole barrier, a harder search from another seed moved that by a mean 0.04 eV (3%), and lowered no highest saddle by over 0.05 eV, but in two it found only a barrier 0.3 or 0.5 eV (5 or 48%) higher. Of eight with a partial or stray path, it lowered one by 1.05 eV (75% of those barriers' mean). Of 11 with no barrier, it gave a saddle in one. ", "Energies are electronic ones, extrapolated to no smearing, with no zero-point, thermal or entropy terms and no spin–orbit coupling. They hold for this slab and coverage, and the slab's size wasn't varied for this case."], "doubts": ["Semilocal DFT spreads an unpaired electron too widely, which usually lowers a radical's barriers, and can remove them."], "reacting_bonds": {"mechanism_searched": "The reacting Ge atom takes Br from the molecule, whose rest leaves as a radical. Its taking H instead wasn't searched, and may be easier.", "where_the_product's_search_began": "directly", "bonds_to_form": ["Ge49–Br84"], "bonds_to_break": ["Br84–H85"]}, "outcome": "No path for this step was found, so the barrier is unknown. The search ended thus: “What was to leave only moved into another bond.” The product is the lowest that a separate search with the potential found, relaxed by DFT.", "values": [{"quantity": "barrier", "definition": "No path was found.", "eV": null}, {"quantity": "adsorption energy", "definition": "The energy of the adsorbed complex less that of the reactants apart. It's negative where the gas binds, before it reacts. Only places near the reacting sites were searched.", "eV": {"r²SCAN+rVV10": -0.29, "HSE06-D3(BJ)": -0.33, "rev-vdW-DF2": -0.28, "RPBE": -0.01}, "agreement": "The slab's 3 methods with dispersion agree on the sign, and span 0.05 eV, or 17% of r²SCAN+rVV10's value.", "zero_point_term_to_add_eV": {"r²SCAN+rVV10": 0.0}}, {"quantity": "reaction energy", "definition": "The energy of the products apart less that of the reactants apart. It's negative where the step releases energy.", "eV": {"r²SCAN+rVV10": 0.59, "HSE06-D3(BJ)": 0.45, "rev-vdW-DF2": 0.78, "RPBE": 1.01}, "agreement": "The slab's 3 methods with dispersion agree on the sign, and span 0.33 eV, or 56% of r²SCAN+rVV10's value. RPBE, without dispersion, has the same sign as r²SCAN+rVV10.", "zero_point_term_to_add_eV": {"r²SCAN+rVV10": -0.14}}], "states": {"about": "All of these are r²SCAN+rVV10's, unless a key names another method. An atom's number is its place in the cell, and a bonded neighbour is any atom within about 1.3 times the sum of the covalent radii, which at a saddle can be a mere contact. Energies count from the surface before the step, with any arriving gas far away. Stiff vibrations are the harmonic ones above 1300 cm⁻¹, of the atoms around the reacting bonds alone. Bader's charges are left out where their basins were doubtful, and on a slab with covalent bonds between like atoms, where their signs can mislead. Löwdin's are on another scale, and are too positive by the electrons that their orbitals miss, as their mean shows. Atoms' moments are Hirshfeld's. A slab's gap and edges are those of the whole thin slab at its k-points, surface states and underside included, so they aren't the material's own. Those points omit Γ, so they can overstate even the slab's gap, and serve only to compare states. Where a molecule has no bound empty level, its LUMO is a state of its box. The dipole is the whole cell's, and is positive where its positive end is on top.", "in_order": [{"state": "the surface before the step", "is": "a minimum", "stiff_vibrations_per_cm": [2039, 2042], "bonded_neighbours_Å": {"Ge49": "Ge55 2.43, Ge57 2.43, Ge45 2.44"}, "loewdin_charges_e": {"Ge49": 0.01, "mean of all atoms": 0.03}, "moments_muB": {"cell": 1.0, "Ge49": 0.53}, "gap_eV": {"r²SCAN+rVV10": 0.83, "HSE06-D3(BJ)": 1.16}, "band_edges_from_the_vacuum_eV": {"r²SCAN+rVV10": {"highest_filled": -4.86, "lowest_empty": -4.03}, "HSE06-D3(BJ)": {"highest_filled": -5.02, "lowest_empty": -3.85}}, "dipole_e_Å": -0.02}, {"state": "the arriving gas", "is": "a molecule of HBr", "lengths_Å": {"Br84–H85": 1.42}, "stiff_vibrations_per_cm": [2637], "bonded_neighbours_Å": {"Br84": "H85 1.42", "H85": "Br84 1.42"}, "loewdin_charges_e": {"Br84": -0.14, "H85": 0.22, "mean of all atoms": 0.04}, "homo_lumo_gap_eV": {"r²SCAN+rVV10": 6.8, "HSE06-D3(BJ)": 7.31}}, {"state": "the adsorbed complex", "is": "a minimum off the path, the lowest that was found with the gas whole, which may lie at another site", "energy_eV": -0.29, "lengths_Å": {"Br84–H85": 1.5, "H85–Ge49": 2.12, "Br84–Ge49": 3.61}, "stiff_vibrations_per_cm": [1691, 2049, 2052], "bonded_neighbours_Å": {"Ge49": "Ge55 2.43, Ge57 2.43, Ge45 2.43", "Br84": "H85 1.50", "H85": "Br84 1.50"}, "loewdin_charges_e": {"Ge49": 0.03, "Br84": -0.2, "H85": 0.12, "mean of all atoms": 0.03}, "moments_muB": {"cell": 1.0, "Ge49": 0.38, "Br84": 0.15}, "gap_eV": {"r²SCAN+rVV10": 0.62, "HSE06-D3(BJ)": 0.94}, "dipole_e_Å": -0.3}, {"state": "the surface after the step", "is": "a minimum", "lengths_Å": {"Ge49–Br84": 2.36}, "stiff_vibrations_per_cm": [2050, 2053], "bonded_neighbours_Å": {"Ge49": "Br84 2.36, Ge57 2.43, Ge55 2.43, Ge45 2.44", "Br84": "Ge49 2.36"}, "loewdin_charges_e": {"Ge49": 0.24, "Br84": -0.23, "mean of all atoms": 0.03}, "gap_eV": {"r²SCAN+rVV10": 2.11, "HSE06-D3(BJ)": 2.47}, "band_edges_from_the_vacuum_eV": {"r²SCAN+rVV10": {"highest_filled": -5.2, "lowest_empty": -3.09}, "HSE06-D3(BJ)": {"highest_filled": -5.37, "lowest_empty": -2.9}}, "dipole_e_Å": -0.18}, {"state": "the leaving gas", "is": "an atom of H", "bonded_neighbours_Å": {"H85": "none"}, "loewdin_charges_e": {"H85": 0.0, "mean of all atoms": 0.0}, "moments_muB": {"molecule": 1.0, "H85": 1.0}}]}, "structures": {"about": "Positions in Å of the reacting groups and the atoms that hold them, with the vacuum along +z. The minima and saddles are r²SCAN+rVV10's. The slab is periodic in its plane, so two bonded atoms may be printed a cell apart.", "the surface before the step": "Ge45 6.00 0.01 13.24; Ge49 6.00 1.42 15.22; Ge55 4.01 2.81 15.20; Ge57 7.99 2.81 15.20", "the surface after the step": "Ge45 6.00 -0.02 13.22; Ge49 6.00 1.50 15.13; Ge55 3.97 2.84 15.19; Ge57 8.03 2.84 15.19; Br84 6.00 0.23 17.12"}, "run_times": ["r²SCAN+rVV10 relaxation, with the learned potential PET-MAD choosing the steps, 13 runs (83 to 85 atoms): 254 to 1,241 s each on 16 vCPUs (AMD EPYC, AMD EPYC 9755, Intel Xeon, Intel Xeon 6975P-C, Intel Xeon Platinum 8259CL).", "r²SCAN+rVV10 single point, with a search for lower electronic states, 13 runs (83 to 85 atoms): 180 to 456 s each on 16 vCPUs (AMD EPYC, AMD EPYC 9755, Intel Xeon, Intel Xeon 6975P-C).", "search for the step's paths with the learned potential PET-MAD and D3(BJ), 2 runs (85 atoms): 1,798 to 3,221 s each on 16 vCPUs (AMD EPYC, Intel Xeon).", "starts for a second search with the learned potential PET-MAD and D3(BJ), 2 runs (85 atoms): 205 to 321 s each on 8 vCPUs (AMD EPYC).", "searches for saddles and their ends with a learned potential, and not DFT, 2 runs (85 atoms): 21 to 36 s each on one shared H100.", "single points on a second search's paths with the learned potential PET-MAD and D3(BJ), 2 runs (85 atoms): 36 to 38 s each on 4 vCPUs (AMD EPYC, Intel Xeon).", "r²SCAN+rVV10 relaxation of a molecule in the DFT code, with the learned potential PET-MAD choosing the steps, 2 runs (1 to 2 atoms): 11 to 36 s each on 8 vCPUs (AMD EPYC).", "r²SCAN+rVV10 single point of a molecule in the DFT code, with a search for lower electronic states, 2 runs (1 to 2 atoms): 13 to 39 s each on 8 vCPUs (AMD EPYC).", "r²SCAN+rVV10 search for saddles and their ends in the DFT code, with the learned potential PET-MAD choosing the steps, 2 runs (85 atoms): 13,131 to 22,896 s each on 16 vCPUs (AMD EPYC, Intel Xeon 6975P-C).", "search for the lowest product with the learned potential PET-MAD and D3(BJ) (85 atoms): 158 s on 16 vCPUs (AMD EPYC).", "first guesses at the step's saddles with the learned potential PET-MAD and D3(BJ) (85 atoms): 234 s on 16 vCPUs (AMD EPYC).", "relaxations with a learned potential, and not DFT (84 atoms): 5 s on one shared H100.", "checks of the proposed structures with the learned potential PET-MAD and D3(BJ) (85 atoms): 21 s on 8 vCPUs (Intel Xeon).", "rev-vdW-DF2 single point of a molecule in the DFT code, with a search for lower electronic states, 2 runs (1 to 2 atoms): 11 s each on 8 vCPUs (AMD EPYC).", "RPBE single point of a molecule in the DFT code, with a search for lower electronic states, 2 runs (1 to 2 atoms): 6 to 8 s each on 8 vCPUs (AMD EPYC).", "HSE06-D3(BJ) single point of a molecule in the DFT code, with a search for lower electronic states, 2 runs (1 to 2 atoms): 8 to 15 s each on 8 vCPUs (AMD EPYC).", "rev-vdW-DF2 single point, with a search for lower electronic states, 4 runs (83 to 85 atoms): 122 to 229 s each on 16 vCPUs (AMD EPYC, Intel Xeon 6975P-C).", "RPBE single point, with a search for lower electronic states, 4 runs (83 to 85 atoms): 105 to 238 s each on 16 vCPUs (AMD EPYC 9755, Intel Xeon, Intel Xeon 6975P-C).", "HSE06-D3(BJ) single point, with a search for lower electronic states, 4 runs (83 to 85 atoms): 22 to 30 s each on one H100.", "r²SCAN+rVV10 force constants by finite differences in the DFT code, 4 runs (83 to 85 atoms): 1,100 to 2,726 s each on 16 vCPUs (AMD EPYC, AMD EPYC 9755, Intel Xeon 6975P-C).", "r²SCAN+rVV10 force constants by finite differences in the DFT code, 2 runs (1 to 2 atoms): 19 to 29 s each on 8 vCPUs (AMD EPYC)."]}